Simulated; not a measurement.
{"formula": "Na2MgHfTe4", "space_group": "P2/m", "property": "spin–orbit splittings at the band edges", "method": {"name": "r²SCAN with spin–orbit coupling", "program": "dft", "known_error": "In our tests on 11 semiconductors with no atom heavier than tellurium, r²SCAN's split-off energies were typically 5% under the measured ones (in Carrier and Wei, arXiv:cond-mat/0403409), while its gaps are usually too narrow, and its spin splittings have had only one test against measurement (Sakano et al., arXiv:1205.3005)."}, "notes": ["The bands, and so the gap, were made self-consistent with spin–orbit coupling, with no atom moved.", "The crystal has an inversion, which with time reversal keeps every level twofold, so no band's spins are split.", "The remaining notes are on the crystal's structure and ground state.", "The ground state's two gaps alone don't show whether spin–orbit coupling has inverted the bands.", "Without spin–orbit coupling, a narrow gap in r²SCAN+rVV10 of a compound of Sb, Te, Hg or Tl can be too wide as well as too narrow.", "With spin–orbit coupling a gap in r²SCAN+rVV10 is usually too narrow, unless the bands are inverted, so it needn't be nearer the real one than the gap without."], "caution": "Some of these results are doubtful; see the notes after them.", "values": {"r²SCAN_gap_without_the_coupling_eV": 0.57, "r²SCAN_gap_with_the_coupling_eV": 0.3, "valence_top_at": "Γ", "conduction_bottom_at": "Γ", "valence_spin_splitting_meV": 0, "valence_spin_splitting_coefficient_α_eV_Å": 0, "conduction_spin_splitting_meV": 0, "conduction_spin_splitting_coefficient_α_eV_Å": 0}, "structure": {"cell": {"a": 7.329, "b": 4.193, "c": 7.767, "beta": 108.12}, "sites": [["Na", "1a", 0, 0, 0], ["Na", "1e", 0.5, 0.5, 0], ["Mg", "1f", 0, 0.5, 0.5], ["Hf", "1g", 0.5, 0, 0.5], ["Te", "2m", 0.2454, 0, 0.7193], ["Te", "2n", 0.2661, 0.5, 0.2763]], "relaxed_in": "r²SCAN+rVV10", "starting_structure": "a calculated one from the Alexandria database"}, "ground_state": {"method": "r²SCAN+rVV10", "program": "dft", "energy_above_hull_meV_per_atom": 13, "magnetic_order": "none"}, "notes_on_the_results": {"notes": ["In so narrow a gap the coupling may have inverted the bands, which this calculation doesn't check.", "Without the coupling, the valence edge at Γ has three levels within 431 meV. With it, the second pair of levels there lies 254 meV lower than the first, and the third 880 meV lower. The closest fit to one threefold level has a split-off energy of 661 meV. That doesn't count as a value, since levels so far apart may be unrelated, and fit by chance.", "Without the coupling, the conduction edge isn't a threefold level that lies clear of the other bands, so it gets no split-off energy."]}, "run_times": {"this_property": ["r²SCAN single point, 2 runs (8 atoms): 10 s (48 k-points) and 18 s (168 k-points) on 4 vCPUs (Intel Xeon).", "r²SCAN single point with band energies (8 atoms, 96 k-points, bands at 180 k-points): 12 s on 16 vCPUs (Intel Xeon).", "r²SCAN single point with band energies (8 atoms, 96 k-points, bands at 22 k-points): 17 s on 4 vCPUs (Intel Xeon).", "r²SCAN+SOC single point with band energies (8 atoms, 72 k-points, with a search for the band edges over many further k-points): 15 s on 16 vCPUs (Intel Xeon).", "Together these used 10 vCPU-minutes."]}}